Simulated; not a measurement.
{"formula": "ScSbSe3", "space_group": "P2_1/m", "property": "spin–orbit splittings at the band edges", "method": {"name": "r²SCAN with spin–orbit coupling", "program": "dft", "known_error": "In our tests on 11 semiconductors with no atom heavier than tellurium, r²SCAN's split-off energies were typically 5% under the measured ones (in Carrier and Wei, arXiv:cond-mat/0403409), while its gaps are usually too narrow, and its spin splittings have had only one test against measurement (Sakano et al., arXiv:1205.3005)."}, "notes": ["The bands, and so the gap, were made self-consistent with spin–orbit coupling, with no atom moved.", "The crystal has an inversion, which with time reversal keeps every level twofold, so no band's spins are split.", "Coordinates of k are in the reciprocal axes of the conventional cell.", "The remaining notes are on the crystal's structure and ground state.", "Without spin–orbit coupling, a narrow gap in r²SCAN+rVV10 of a compound of Sb, Te, Hg or Tl can be too wide as well as too narrow."], "values": {"r²SCAN_gap_without_the_coupling_eV": 0.81, "r²SCAN_gap_with_the_coupling_eV": 0.77, "valence_top_at": "zone-boundary point k = (0.5, 0, 0)", "conduction_bottom_at": "near k = (0, 0, 0.33)", "valence_spin_splitting_meV": 0, "valence_spin_splitting_coefficient_α_eV_Å": 0, "conduction_spin_splitting_meV": 0, "conduction_spin_splitting_coefficient_α_eV_Å": 0}, "structure": {"cell": {"a": 7.007, "b": 3.888, "c": 9.657, "beta": 89.94}, "sites": [["Sc", "2e", 0.0688, 0.25, 0.326], ["Sb", "2e", 0.4195, 0.25, 0.7017], ["Se", "2e", 0.0876, 0.25, 0.8323], ["Se", "2e", 0.397, 0.25, 0.1587], ["Se", "2e", 0.7772, 0.25, 0.5095]], "relaxed_in": "r²SCAN+rVV10", "starting_structure": "a calculated one from the Alexandria database"}, "ground_state": {"method": "r²SCAN+rVV10", "program": "dft", "energy_above_hull_meV_per_atom": 27, "magnetic_order": "none"}, "notes_on_the_results": {"notes": ["Without the coupling, neither edge is a threefold level that lies clear of the other bands, so no split-off energy is given."]}, "run_times": {"this_property": ["r²SCAN single point, 2 runs (10 atoms): 7 s (36 k-points) and 13 s (144 k-points) on 4 vCPUs (AMD EPYC).", "r²SCAN single point with band energies (10 atoms, 96 k-points, bands at 139 k-points): 12 s on 16 vCPUs (AMD EPYC).", "r²SCAN single point with band energies (10 atoms, 96 k-points, bands at 40 k-points): 18 s on 4 vCPUs (AMD EPYC).", "r²SCAN+SOC single point with band energies (10 atoms, 60 k-points, with a search for the band edges over many further k-points): 11 s on 16 vCPUs (AMD EPYC).", "Together these used 8.7 vCPU-minutes."]}}